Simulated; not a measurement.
{"formula": "CsNiVBr6", "space_group": "C2", "property": "electric field gradients and quadrupole couplings", "method": {"name": "r²SCAN+U+rVV10 (U = 2.4 eV on Ni and 1 eV on V)", "program": "our DFT code", "known_error": "In our tests on 74 crystals, none a known magnet or with a U, 83 quadrupole couplings lay typically 10% from the measured ones, but small ones can be far off, and in four salts with nearly degenerate d orbitals Fe's Mössbauer splittings were mostly 1.6 to 3 times too large."}, "notes": ["The gradients are for atoms at rest. Vzz is the tensor's principal value of largest size. A coupling is the size of eQVzz/h, for the isotope's tabulated quadrupole moment Q (Stone, IAEA, INDC(NDS)-0833, 2021). A site's number counts its element's sites in the structure's order.", "The gradient at Ni is less sure than the known error says. In our repeats of gradients over 0.3 × 10²¹ V/m² that passed our other checks, our DFT code's and VASP's sizes differed by over a quarter at 17 of 48 sites of Ni and 12 of 44 of Ir, against 4% of all others.", "The gradients are those of the magnetic state, whose order, uneven filling of the orbitals or slight distortion can give a site a gradient or an asymmetry that the structure's symmetry forbids. Where it makes a site's atoms differ, the largest is given. An NQR line leaves out the hyperfine field of that order, which would split it.", "The remaining notes are on the crystal's structure and ground state.", "The crystal's structure is within 0.1 Å of space group P312.", "In our tests on five chlorides and bromides, the gap in r²SCAN with a U was up to 1.5 eV too narrow.", "r²SCAN+U+rVV10 can choose the wrong magnetic order, or give one to a crystal that really has none.", "With a U, an order of the d orbitals can distort a crystal far more than it really does."], "caution": "Some of these results are doubtful; see the notes after them.", "values": {"sites": {"Cs": {"Vzz_1e21_V_per_m2": -7.56, "asymmetry": 0.03, "isotope": "133Cs", "quadrupole_coupling_size_MHz": 0.627, "highest_NQR_line_MHz": 0.134}, "Ni": {"Vzz_1e21_V_per_m2": 0.82, "asymmetry": 0.29, "isotope": "61Ni", "quadrupole_coupling_size_MHz": 3.22, "highest_NQR_line_MHz": 1.63}, "V": {"Vzz_1e21_V_per_m2": 6.47, "asymmetry": 0.84, "isotope": "51V", "quadrupole_coupling_size_MHz": 8.14, "highest_NQR_line_MHz": 1.61}, "Br1": {"Vzz_1e21_V_per_m2": -20.8, "asymmetry": 0.45, "Vzz_axis": "at 90° to its shortest bond (to Ni)", "isotope": "79Br", "quadrupole_coupling_size_MHz": 155, "highest_NQR_line_MHz": 80.1}, "Br2": {"Vzz_1e21_V_per_m2": -17.4, "asymmetry": 0.55, "Vzz_axis": "at 89° to its shortest bond (to V)", "isotope": "79Br", "quadrupole_coupling_size_MHz": 130, "highest_NQR_line_MHz": 68.2}, "Br3": {"Vzz_1e21_V_per_m2": -19.9, "asymmetry": 0.42, "Vzz_axis": "at 86° to its shortest bond (to Ni)", "isotope": "79Br", "quadrupole_coupling_size_MHz": 149, "highest_NQR_line_MHz": 76.5}}}, "structure": {"cell": {"a": 6.571, "b": 11.364, "c": 8.171, "beta": 90.35}, "sites": [["Cs", "2a", 0, 0, 0], ["Ni", "2b", 0, 0.6671, 0.5], ["V", "2b", 0, 0.3317, 0.5], ["Br", "4c", 0.1316, 0.4999, 0.6798], ["Br", "4c", 0.1815, 0.1833, 0.6783], ["Br", "4c", 0.1815, 0.8194, 0.6779]], "relaxed_in": "r²SCAN+U+rVV10 (U = 2.4 eV on Ni and 1 eV on V)", "starting_structure": "a calculated one from the Alexandria database"}, "ground_state": {"method": "r²SCAN+U+rVV10", "program": "our DFT code", "energy_above_hull_meV_per_atom": 64, "magnetic_order": "ferrimagnetic"}, "notes_on_the_results": {"notes": ["By Löwdin's projections, Br1's p orbital along the axis of Vzz holds 1.94 electrons, and the two across it 1.76 each on average; Br2's p orbital along the axis of Vzz holds 1.91 electrons, and the two across it 1.76 each on average; Br3's p orbital along the axis of Vzz holds 1.93 electrons, and the two across it 1.76 each on average. These counts move charge from anions to cations, so they compare only between sites with like neighbours, and to about 0.03 electron. In our tests an imbalance of under 0.2 electron followed the gradient poorly.", "Where the asymmetry is near 1, Vzz's sign and axis say little.", "The remaining notes are on the crystal's structure and ground state.", "The crystal's relaxation began in space group P312 with 9 atoms in the primitive cell, and didn't keep that symmetry.", "The electrons with a U may settle in several states, and this is the lowest that a search found in this cell."]}, "run_times": {"this_property": ["Our DFT code, r²SCAN+U+rVV10 single point with electric field gradients (9 atoms, 144 k-points, spin-polarised): 58 s on 16 vCPUs (Intel Xeon).", "Our DFT code, r²SCAN+U+rVV10 single point (9 atoms, 144 k-points, spin-polarised): 54 s on 16 vCPUs (Intel Xeon).", "Together these used 30 vCPU-minutes."]}}